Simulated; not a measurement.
{"formula": "MnSn(PO4)2", "space_group": "P2_1/m", "property": "Bader charges", "method": {"name": "r²SCAN+U (U = 1.7 eV on Mn), with Bader's analysis of the density", "program": "our DFT code", "known_error": "In our tests on over 100 crystals, our DFT code's and VASP's mean charges of an element differed by 0.01 e in the median, and by about 0.3 e at most, in perchlorates, where our DFT code's match a calculation with all the electrons."}, "notes": ["Sites are numbered by element in the order of the structure's list, and are given only where an element's atoms differ by 0.05 e or more.", "A Bader charge is not an oxidation state: in a salt it's usually smaller, and in an alloy it also counts how the atoms share the space.", "Our own script averages the atoms' charges, and gives any maximum of the density on a bond between two like atoms of a non-metal or metalloid to those atoms.", "The values leave out spin–orbit coupling.", "The remaining notes are on the crystal's structure and ground state.", "In our tests on oxides of divalent Mn or Ni, the gap in r²SCAN with a U was mostly too narrow, by up to 1.8 eV.", "r²SCAN+U can choose the wrong magnetic order, or give one to a crystal that really has none."], "values": {"mean_charges_e": {"Mn": 1.62, "Sn": 2.69, "P": 3.87, "O": -1.51}, "charges_of_unlike_sites_e": {"O1": -1.5, "O2": -1.55, "O3": -1.47, "O4": -1.54, "O5": -1.5, "O6": -1.49}, "mean_basin_volumes_Å3": {"Mn": 10.4, "Sn": 10.2, "P": 2.8, "O": 15.3}}, "structure": {"cell": {"a": 4.952, "b": 5.975, "c": 10.026, "beta": 90.64}, "sites": [["Mn", "2e", 0.0724, 0.25, 0.2234], ["Sn", "2e", 0.435, 0.25, 0.7189], ["P", "2e", 0.6069, 0.25, 0.4129], ["P", "2e", 0.8677, 0.25, 0.9042], ["O", "2e", 0.1675, 0.25, 0.8667], ["O", "2e", 0.307, 0.25, 0.395], ["O", "2e", 0.6865, 0.25, 0.5621], ["O", "2e", 0.8407, 0.25, 0.0521], ["O", "4f", 0.2864, 0.5523, 0.1676], ["O", "4f", 0.253, 0.5459, 0.6569]], "relaxed_in": "r²SCAN+U (U = 1.7 eV on Mn)", "starting_structure": "a calculated one from the Materials Project"}, "ground_state": {"method": "r²SCAN+U", "program": "our DFT code", "energy_above_hull_meV_per_atom": 32, "magnetic_order": "antiferromagnetic"}, "run_times": {"this_property": ["Our DFT code, r²SCAN+U single point with Bader charges (48 atoms, 64 k-points, spin-polarised): 2.0 min on 16 vCPUs (AMD EPYC)."]}}